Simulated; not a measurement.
{"formula": "GdP", "space_group": "Fm-3m", "property": "Bader charges", "method": {"name": "r²SCAN, with Bader's analysis of the density", "program": "our DFT code", "known_error": "In our tests on over 100 crystals, our DFT code's and VASP's mean charges of an element differed by 0.01 e in the median, and by about 0.3 e at most, in perchlorates, where our DFT code's match a calculation with all the electrons."}, "notes": ["A Bader charge is not an oxidation state: in a salt it's usually smaller, and in an alloy it also counts how the atoms share the space.", "Our own script averages the atoms' charges, and gives any maximum of the density on a bond between two like atoms of a non-metal or metalloid to those atoms.", "Electrons between the atoms, as in an electride, count as an atom's unless the density has a maximum there.", "The remaining notes are on the crystal's structure and ground state.", "r²SCAN can choose the wrong magnetic order in a metal."], "caution": "The crystal's structure or ground state is in some doubt; see the notes after the results.", "values": {"mean_charges_e": {"Gd": 1.74, "P": -1.74}, "mean_basin_volumes_Å3": {"Gd": 17.3, "P": 30.1}}, "structure": {"cell": {"a": 5.744}, "sites": [["Gd", "4a", 0, 0, 0], ["P", "4b", 0.5, 0.5, 0.5]], "relaxed_in": "r²SCAN", "starting_structure": "a calculated one from the Materials Project"}, "ground_state": {"method": "r²SCAN", "program": "our DFT code", "energy_above_hull_meV_per_atom": 0, "magnetic_order": "antiferromagnetic", "kind_of_order_is_decided_in_this_method": false}, "notes_on_the_results": {"notes": ["The remaining notes are on the crystal's structure and ground state.", "The magnetic order is undecided, since the lowest states are too close to rank with confidence."]}, "run_times": {"this_property": ["Our DFT code, r²SCAN single point with Bader charges (4 atoms, 2,048 k-points, spin-polarised): 40 s on 4 vCPUs (AMD EPYC)."]}}